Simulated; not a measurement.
{"formula": "Sc2Mn17", "space_group": "P1", "property": "relaxed structure and formation energy", "method": {"name": "r²SCAN", "program": "dft", "known_error": "On magnetic metals in our tests, it missed measured formation enthalpies by 0.08 eV per atom and volumes by 2% on average. Its competing phases and elements may have used any of our builds. Put on one zero, their energies agreed within 0.13 meV per atom in nine of ten, but about one magnetic run in fifty ended in another state."}, "notes": ["A learned potential took the relaxation's first steps, and DFT finished it. No distortion of lower symmetry was looked for, except any that an order of spins or orbitals brings, so the crystal may be unstable against one.", "The hull is built from a list of measured and predicted phases of these elements, in the same method. Most of those were relaxed by a learned potential and then loosely by DFT, which in a few left the potential's cell as it was.", "In our tests the cohesive energies of 22 transition metals missed by 0.4 eV per atom on average, and a compound carries its elements' errors in proportion.", "The states at the Fermi level are averaged over about 0.1 eV.", "A label such as Sc1 counts that element's sites, in the structure's order.", "r²SCAN can give a metal moments that are too large, or that the real one lacks, and can choose the wrong order.", "r²SCAN's large moments on Mn made several metals' volumes over 5% too large in our tests."], "caution": "Some of these results are doubtful; see the notes after them.", "values": {"formation_energy_eV_per_atom": 0.007, "energy_above_hull_meV_per_atom": 57, "cohesive_energy_eV_per_atom": 3.31, "band_gap_eV": 0.0, "states_at_fermi_level_per_eV_per_atom": 0.55, "unenhanced_sommerfeld_coefficient_mJ_per_K2_per_mol_of_atoms": 1.3, "density_g_per_cm3": 5.73, "volume_Å3_per_atom": 15.6, "magnetic_order": "antiferromagnetic", "kind_of_order_is_decided_in_this_method": true, "net_moment_μB_per_formula_unit": 0.0, "dimensions_of_bonding": 3, "is_polar": true, "nearest_neighbours_Å": {"Mn–Mn": 2.47, "Sc–Mn": 3.03}, "neighbours": {"Sc1": "17 Mn at 3.03 to 3.50 Å", "Sc2": "19 Mn at 3.03 to 3.48 Å", "Mn1 and Mn2": "9 Mn at 2.48 to 2.86 Å and 2 Sc at 3.08 to 3.32 Å", "Mn3, Mn10 and Mn11": "10 Mn at 2.47 to 2.81 Å and 2 Sc at 3.21 to 3.46 Å [icosahedron]", "Mn4 and Mn15": "9 Mn at 2.48 to 2.85 Å and 3 Sc at 3.11 to 3.48 Å", "Mn5 and Mn8": "9 Mn at 2.47 to 2.85 Å and 3 Sc at 3.20 to 3.50 Å", "Mn6, Mn7, Mn12, Mn13 and Mn16": "10 Mn at 2.47 to 3.06 Å and 2 Sc at 3.03 to 3.22 Å", "Mn9 and Mn14": "13 Mn at 2.58 to 3.11 Å and 1 Sc at 3.04 to 3.13 Å", "Mn17": "10 Mn at 2.58 to 3.11 Å and 2 Sc at 3.04 and 3.05 Å"}, "lowest_mixture_of_other_formulas": [{"formula": "Sc6Mn23", "space_group": "Fm-3m", "share_of_atoms": 0.509, "formation_energy_eV_per_atom": -0.098, "structure_is_by_analogy": true}, {"formula": "Mn", "share_of_atoms": 0.491}], "energy_above_that_mixture_meV_per_atom": 57}, "structure": {"cell": {"a": 6.694, "b": 6.743, "c": 6.744, "alpha": 81.45, "beta": 82.94, "gamma": 82.01}, "sites": [["Sc", "1a", 0, 0, 0], ["Sc", "1a", 0.3356, 0.3292, 0.3403], ["Mn", "1a", 0.0031, 0.0133, 0.5416], ["Mn", "1a", 0.0197, 0.5362, 0.0191], ["Mn", "1a", 0.1712, 0.6766, 0.6737], ["Mn", "1a", 0.3061, 0.8496, 0.317], ["Mn", "1a", 0.3202, 0.3237, 0.8265], ["Mn", "1a", 0.3756, 0.6587, 0.9844], ["Mn", "1a", 0.3853, 0.958, 0.6784], ["Mn", "1a", 0.516, 0.0178, 0.03], ["Mn", "1a", 0.5701, 0.583, 0.5661], ["Mn", "1a", 0.6539, 0.186, 0.6684], ["Mn", "1a", 0.6632, 0.6671, 0.1785], ["Mn", "1a", 0.6793, 0.3648, 0.9637], ["Mn", "1a", 0.682, 0.9689, 0.3733], ["Mn", "1a", 0.756, 0.7688, 0.7821], ["Mn", "1a", 0.8206, 0.3252, 0.3116], ["Mn", "1a", 0.9723, 0.6677, 0.3765], ["Mn", "1a", 0.9822, 0.3597, 0.668]], "relaxed_in": "r²SCAN", "before_relaxation": {"source": "a calculated one from the Alexandria database", "space_group": "R-3m", "cell": {"a": 8.073, "c": 12.228}, "sites": [["Sc", "6c", 0, 0, 0.3441], ["Mn", "6c", 0, 0, 0.0906], ["Mn", "9d", 0.5, 0, 0.5], ["Mn", "18f", 0.2993, 0, 0], ["Mn", "18h", 0.1666, 0.8334, 0.1763]]}}, "notes_on_the_results": {"notes": ["The crystal's relaxation began in space group R-3m with 19 atoms in the primitive cell, and didn't keep that symmetry.", "The formation energy is relative to hcp Sc (ferromagnetic in r²SCAN, unlike the real metal; the moments lower that metal by about 40 meV per Sc atom) and antiferromagnetic δ-Mn (lower in r²SCAN than its usual form).", "Another structure of this formula, one from Alexandria in space group Cm, lies 4 meV per atom below the crystal, which counts as a tie, and has nearly the same volume.", "A non-collinear magnetic order, of which none was calculated, is likely to be lower."]}, "run_times": {"relaxation_and_ground_state": ["The learned potential PET-OMat, first guess at the structure, which DFT may not use (19 atoms): 10 s on 4 vCPUs (AMD EPYC).", "r²SCAN single point, 4 runs (19 atoms, spin-polarised): from 31 s (6×6×6 k-mesh, light settings) to 8.1 min (200 k-points, light settings) on 16 vCPUs, summing to 14 min.", "r²SCAN relaxation, 16 runs (spin-polarised): from 25 s (19 atoms, 175 k-points, 2 steps) to 9.8 min (38 atoms, 72 k-points, 8 steps) on 16 vCPUs, summing to 39 min.", "r²SCAN single point, 103 runs (spin-polarised): from 11 s to 4.3 min (both of those: 19 atoms, 175 k-points, light settings) on 16 vCPUs, summing to 1.7 h.", "r²SCAN single point with band energies, 2 runs (38 atoms, 160 k-points, bands at 113 k-points, spin-polarised): 8.6 to 8.7 min each on 16 vCPUs (Intel Xeon).", "Together these used 46 vCPU-hours."]}}